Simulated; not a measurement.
{"formula": "BeB12C2", "space_group": "R-3m", "property": "surface energy and band edges", "of": {"face": "(1 0 -1 4)", "termination": "half a plane of Be, with 3 B at 0.68 Å beneath it as cut"}, "method": {"name": "r²SCAN on a slab, with HSE06 for the band edges that are marked so", "program": "dft", "known_error": "Magnets with a gap are untested, and on ten faces of other crystals ionisation energies were on average 0.8 eV too low in r²SCAN and 0.4 eV off in HSE06, and up to 1.7 and 1.1 too low."}, "notes": ["The slab was started in the crystal's magnetic order, and no other was tried at the face.", "The band edges given are the crystal's own.", "Broken B–B bonds may be left dangling, and a face that rebonds can have a far lower energy and other band edges.", "The surface stress is rough: in our test on one face of a metal, it went from 0.8 to 1.9 N/m with the mesh and the thickness.", "The cut leaves half of one plane on each side, and a face that ends in a whole plane can have very different values.", "The cut breaks 25.7 B–B (1.73 to 1.82 Å) and 2.3 Be–C (1.66 Å) bonds per nm², for the two new faces together.", "The slab's atoms weren't shaken in DFT, so any distortion that orders the orbitals at the face may have been missed. In our tests with a U on six faces whose ions have a choice of orbitals, shaking lowered two surface energies, by 12 and 23%.", "The slab is bare and stoichiometric. A learned potential (PET-OMat) chose its cut and starting positions, from which r²SCAN relaxed it, with its middle held. A reconstruction may have been missed.", "The remaining notes are on the crystal's structure and ground state.", "r²SCAN can choose the wrong magnetic order, or give one to a crystal that really has none."], "caution": "Some of these results are doubtful; see the notes after them.", "structure": {"cell": {"a": 5.594, "c": 12.324}, "sites": [["Be", "3a", 0, 0, 0], ["B", "18h", 0.1097, 0.8903, 0.3872], ["B", "18h", 0.1612, 0.8388, 0.1422], ["C", "6c", 0, 0, 0.1349]], "relaxed_in": "r²SCAN", "starting_structure": "a calculated one from the Materials Project", "slab": {"atoms": 180, "thickness_A": 15.6, "surface_cell": {"a": 5.59, "b": 15.31, "gamma": 90.0}}}, "values": {"surface_energy_J_per_m2": null, "ionisation_energy_eV": 5.29, "electron_affinity_eV": 4.96, "ionisation_energy_hse06_eV": 5.66, "electron_affinity_hse06_eV": 4.8, "work_function_eV": 5.04, "gap_at_face_eV": 0.0, "tensile_surface_stress_averaged_over_directions_N_per_m": -0.5, "outer_atoms_move_out_from_slab_middle_A": {"Be": -0.89}}, "ground_state": {"method": "r²SCAN", "program": "dft", "energy_above_hull_meV_per_atom": 97, "magnetic_order": "antiferromagnetic"}, "notes_on_the_results": {"notes": ["Relaxed in a learned potential, the crystal would itself distort in this face's cell. That may have lowered the surface energy by up to 0.69 J/m², so it isn't given as a value. The slab's free planes may have distorted too, so its other values are less sure.", "Relaxing moves Be atoms by up to 2.0 Å, so the values are of a face that has rearranged, and may no longer end as it was cut.", "The slab has no gap. That may be because its faces have states of their own, but also because its d or f electrons have filled other orbitals than in the crystal, so all its values are doubtful.", "HSE06 was run on a mesh that is coarse for a slab with no gap, so its band edges are less sure.", "The surface stress isn't converged with thickness: a thinner slab gives 0.1 N/m.", "Another cut of this face, which the learned potential puts about as low or lower, wasn't calculated to the end or failed a check.", "The remaining notes are on the crystal's structure and ground state.", "In r²SCAN, a gap as narrow as this crystal's is often half the real one, or less."]}, "run_times": {"this_property": ["The learned potential PET-OMat, first guess at the structure, which DFT may not use (30 atoms): 10 s on 4 vCPUs (AMD EPYC).", "The learned potential PET-OMat, screening and relaxations of candidate slabs, 4 runs: from 1.8 min (at most 96 atoms, 1 face) to 14 min (at most 200 atoms, 6 faces) on 16 vCPUs (AMD EPYC), summing to 28 min.", "r²SCAN single point, 20 runs (spin-polarised): from 7 s (30 atoms, 180 k-points) to 16 min (150 atoms, 70 k-points, cell with vacuum) on 16 vCPUs, summing to 1.7 h.", "r²SCAN relaxation in a fixed cell, 11 runs (spin-polarised, cell with vacuum): from 12 s (60 atoms, 16 k-points, 5 steps) to 16 min (180 atoms, 21 k-points, 16 steps) on 16 vCPUs, summing to 52 min.", "HSE06 single point with band energies (30 atoms, 32 k-points, bands at 7 k-points, spin-polarised): 24 s on 16 vCPUs (AMD EPYC 9R45).", "r²SCAN single point with band energies (30 atoms, 32 k-points, bands at 1 k-point, spin-polarised): 13 s on 4 vCPUs (Intel Xeon).", "r²SCAN single point with band energies (30 atoms, 108 k-points, bands at 1 k-point, spin-polarised): 4 s on 16 vCPUs (AMD EPYC).", "HSE06 single point, 3 runs (spin-polarised, cell with vacuum): from 2.4 min (60 atoms, 9 k-points) to 22 min (120 atoms, 8 k-points) on 16 vCPUs (Intel Xeon), summing to 45 min.", "Together these used 60 vCPU-hours.", "These runs were for 4 cuts of its faces together."]}}